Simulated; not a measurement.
{"formula": "La3MgN", "space_group": "Pmmm", "property": "optical response and colour of a metal", "method": {"name": "r²SCAN+rVV10", "program": "dft", "known_error": "In our tests on 21 metals, its reflectance near 633 nm missed the measured one by 4 percentage points in the median, but by 19 to 28 in copper, TiN and AuAl₂, and in an earlier test by 38 in VN."}, "notes": ["The spectrum is that of independent particles, without local fields or spin–orbit coupling. The free electrons' damping isn't calculated, but taken as 0.1 eV. The transitions between bands are smeared by 0.1 eV, and their lifetimes, which would smooth peaks and dips, are left out.", "A reflectance is a flat surface's at normal incidence, and the colour is that of its mirror reflection in daylight. They and ε are means over polarisations. The film is free-standing and has that mean ε, and the sunlight is AM1.5G. The sphere is far smaller than the wavelength, and a value for a range is a mean over photon energy.", "r²SCAN+rVV10 misplaces the f levels of La, so the transitions from or to them are unreliable.", "The lowest plasmon is taken as the first energy at which ε₁ rises through zero with an ε₂ under 2, or under 5 if that zero is sharp. The strongest peak of energy loss can lie far higher. Over 8 eV ε₁ often grazes zero, so the plasmon can be many eV wide, and another zero could have counted. Its energy hasn't been tested against measurement."], "values": {"unscreened_plasma_energy_of_free_electrons_eV": 3.73, "least_unscreened_plasma_energy_over_polarisations_eV": 3.31, "polarisation_of_plasmon_and_onset": "along a", "lowest_plasmon_eV": 11.21, "interband_onset_eV": null, "reflectance_percent": {"450 nm": 45, "550 nm": 54, "633 nm": 61, "650 nm": 60}, "permittivity_at_633_nm": {"ε1": -7.1, "ε2": 13}, "interband_ε2": {"0.5 eV": 64, "0.75 eV": 38, "1 eV": 27, "1.25 eV": 21, "1.5 eV": 18, "2 eV": 12, "3 eV": 6.6, "5 eV": 5.9}, "plasmonic_quality_−ε1/ε2_at_633_nm": 0.54, "colour_CIELAB": {"L*": 79, "a*": 0, "b*": 9, "C*": 9}, "sunlight_absorbed_by_an_opaque_piece_percent": 40, "daylight_through_a_10_nm_film_percent": 38, "width_of_hyperbolic_range_eV": 0.0, "absorption_of_a_small_sphere_in_water_um2_per_um3": {"400 to 700 nm": 30, "700 to 1350 nm": 6.8}, "mean_interband_ε2_from_800_to_2500_nm": 31}, "structure": {"cell": {"a": 3.676, "b": 5.158, "c": 7.313}, "sites": [["La", "1a", 0, 0, 0], ["La", "2t", 0.5, 0.5, 0.2411], ["Mg", "1c", 0, 0, 0.5], ["N", "1e", 0, 0.5, 0]], "relaxed_in": "r²SCAN+rVV10", "starting_structure": "a calculated one from the Alexandria database"}, "ground_state": {"method": "r²SCAN+rVV10", "program": "dft", "energy_above_hull_meV_per_atom": 64, "magnetic_order": "none"}, "notes_on_the_results": {"notes": ["The free electrons' plasma energy is 3.73 eV (4.4 along a, 3.3 along b and 3.3 along c). The plasmon is given for light polarised along a, where the crystal conducts best. That polarisation's ε₁ first rises through zero at 4.66 eV, but with an ε₂ of 5.1 that is too damped to count as a plasmon. The lowest zero that is sharp, or has little loss, is the plasmon at 11.21 eV. By axis, the lowest plasmons are: none under 8 eV (a zero at 4.66 eV is too damped) along a, 6.94 eV (a zero at 4.52 eV is too damped) along b and none under 8 eV (a zero at 2.98 eV is too damped) along c.", "For light polarised along a, the ε₂ of the transitions between bands is already over 1 at 0.3 eV, the lowest energy that is looked at, so no onset is given. A clear window, in which it stays under 1 just above the plasmon, is looked for only where the plasmon lies under 5 eV.", "At 633 nm, by axis, ε is −10 + 12i along a, −4.1 + 15i along b and −7.1 + 12i along c. Depending on the polarisation, it reflects 66% along a, 55% along b and 60% along c, a contrast of 11 points.", "The absorption of a small sphere of it in water has no strong, clear peak between 0.5 and 5 eV, but rises to 70 μm² per μm³ by 5 eV. The sphere's plasmon needs ε₁ near −3.5 and a small ε₂.", "From 3.89 eV to 5.30 eV, ε₁ is negative for one polarisation and positive for another, and that is the widest of several such stretches. But to count as hyperbolic it has to be larger in size than ε₂ in both, and no such range is 0.05 eV wide. Within that stretch it comes nearest at 5.16 eV, where ε is 1.0 + 6.0i along a, −0.83 + 4.5i along b and −1.1 + 7.0i along c.", "The remaining notes are on the crystal's structure and ground state.", "The crystal lies 64 meV per atom above another structure of this formula, one from Alexandria in space group Pm-3m."]}, "run_times": {"this_property": ["r²SCAN+rVV10 single point with independent-particle optics (5 atoms, 420 k-points, 210-point k-mesh for the optics, 100 bands, k·p interpolation between the k-points): 52 s on 4 vCPUs (Intel Xeon)."]}}